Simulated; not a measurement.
{"formula": "MoNi14Ge", "space_group": "P4/mmm", "property": "magnetic ground state among collinear orders", "method": {"name": "r²SCAN", "program": "dft", "known_error": "On metals of V to Ni other than oxides and halides in our tests, it told rightly whether a magnet has a net moment or is an antiferromagnet in 82 of 96, made strong magnets' net moments 14% too large on average, and gave moments to 13 of 22 that have no magnetic order. Its competing phases and elements may have used any of our builds. Put on one zero, their energies agreed within 0.13 meV per atom in nine of ten, but about one magnetic run in fifty ended in another state."}, "notes": ["The moments are spins alone, and a site's is that within a sphere whose radius is about 0.4 of its atom's shortest bond.", "A label such as Ni1 counts that element's sites, in the structure's order.", "Plain r²SCAN's moments in the antiferromagnetic metals that we tested were about right where the measured ones are large, but 1 to 2 μB too high where those are about 2 μB or less. Plain r²SCAN also gives moments, small or large, to many metals that have no magnetic order."], "caution": "Some of these results are doubtful; see the notes after them.", "structure": {"cell": {"a": 4.994, "c": 7.014}, "sites": [["Mo", "1a", 0, 0, 0], ["Ni", "1b", 0, 0, 0.5], ["Ni", "1d", 0.5, 0.5, 0.5], ["Ni", "2e", 0, 0.5, 0.5], ["Ni", "2f", 0, 0.5, 0], ["Ni", "8r", 0.2507, 0.2507, 0.2546], ["Ge", "1c", 0.5, 0.5, 0]], "relaxed_in": "r²SCAN", "starting_structure": "a calculated one from the Alexandria database"}, "values": {"magnetic_order": "antiferromagnetic", "kind_of_order_is_decided_in_this_method": false, "net_moment_μB_per_formula_unit": 0.0, "site_moments_μB": {"Ni1": [0.95, -0.95], "Ni2": [0.75, -0.75], "Ni3": [0.77, -0.77], "Ni5": [0.48, -0.48]}, "list_of_orders": [{"order": "the ground state's order (spins opposed in none of the Ni5–Ni5 pairs at 3.53 Å and all at 3.56 Å)", "energy_meV_per_magnetic_atom": -1.0}, {"order": "parallel spins", "energy_meV_per_magnetic_atom": 0}, {"order": "no moments", "energy_meV_per_magnetic_atom": 34}]}, "ground_state": {"method": "r²SCAN", "program": "dft", "energy_above_hull_meV_per_atom": 51}, "notes_on_the_results": {"notes": ["By their coarse meshes of k-points, the list's energies can be several meV off.", "The magnetic order is undecided, since the lowest states are too close to rank with confidence. One of them has a net moment of 6.1 μB per formula unit, and the values are for another. Spins are parallel out to 3.53 Å, and opposed in all of the Ni5–Ni5 pairs at 3.57 Å and in none at 4.25 Å. The spins form (001) layers 1.7 to 3.6 Å apart, three up and three down.", "This is the lowest state found from 11 collinear starts. The list's distances and energies, per magnetic atom, are from rougher runs with fewer k-points, on the structure relaxed from parallel spins. With the two compared states relaxed and with the full k-points, this state lies 1.4 meV per magnetic atom below parallel spins. The atoms that count as magnetic here are 6/7 of the Ni."]}}